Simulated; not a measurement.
{"formula": "BaAlF5", "space_group": "P2_1", "property": "Seebeck coefficient against doping and temperature", "of": {"carriers": "electrons"}, "method": {"name": "Boltzmann equation at a constant relaxation time, on r²SCAN's bands with spin–orbit coupling", "program": "The DFT code and BoltzTraP2 26.3.1", "known_error": "In our only tests with gaps over 1 eV in r²SCAN, on three oxides and TiCoSb, whose gaps reach 2.2 eV, it fell short of all 14 measured coefficients, typically by a third. Our checks add no k-points between the lines that a note describes, so a value can occasionally be off by several times what they show, above all where many bands cross near an edge, as in a supercell."}, "notes": ["Each mass is that of one parabolic band with as many electrons and the same conductivity or Seebeck coefficient.", "The values without an axis are for grains of all orientations side by side. In so low a symmetry the axes are the conductivity's principal ones, which are found anew at each doping and temperature.", "While one sign of carrier conducts, the coefficient depends on how the relaxation time changes with energy, and not on its length. The second set of values has scattering in proportion to the density of states, which in doped crystals missed measurements by more, nearly always falling short, and sometimes had the wrong sign.", "The highest power factor is sought among the dopings of 10¹⁷ to 10²¹ per cm³ that give the coefficient the carriers' own sign, and leave the Fermi level within 0.5 eV of the gap.", "Doping only moves the Fermi level in the static crystal's bands, which is crude at 10²¹ per cm³. Phonon drag and polarons are left out, and whether the crystal can be so doped or so heated isn't calculated.", "The remaining notes are on the crystal's structure and ground state.", "A real form can lie above another if it is made at high pressure or temperature. DFT can also misrank two forms, as r²SCAN puts rutile above anatase, and hcp Co above bcc.", "The gap of a halide in r²SCAN is typically 25 to 35% too narrow, by our tests."], "caution": "Some of these results are doubtful; see the notes after them.", "values": {"net_doping_per_cm3": [1e+18, 1e+19, 1e+20, 1e+21], "seebeck_coefficient_microvolt_per_K": {"300 K": [-407, -216, -70, null], "600 K": [-497, -302, -126, null], "900 K": [-550, -352, -167, null]}, "seebeck_coefficient_with_scattering_by_density_of_states_microvolt_per_K": {"300 K": [-363, -175, -45, null], "600 K": [-450, -255, -88, null], "900 K": [-499, -303, -122, null]}, "seebeck_coefficient_by_axis_microvolt_per_K": {"best conducting": {"300 K": [-408, -217, -71, null], "600 K": [-498, -303, -128, null], "900 K": [-552, -355, -171, null]}, "second": {"300 K": [-407, -216, -69, null], "600 K": [-497, -301, -125, null], "900 K": [-548, -351, -166, null]}, "third": {"300 K": [-407, -216, -69, null], "600 K": [-496, -301, -125, null], "900 K": [-548, -351, -164, null]}}, "conductivity_over_relaxation_time_1e18_per_ohm_m_s": {"300 K": [0.054, 0.54, 5.2, null], "600 K": [0.052, 0.52, 5.0, null], "900 K": [0.05, 0.5, 4.8, null]}, "conductivity_over_relaxation_time_by_axis_1e18_per_ohm_m_s": {"best conducting": {"300 K": [0.058, 0.58, 5.6, null], "600 K": [0.057, 0.56, 5.5, null], "900 K": [0.055, 0.54, 5.3, null]}, "second": {"300 K": [0.053, 0.52, 5.0, null], "600 K": [0.051, 0.5, 4.8, null], "900 K": [0.048, 0.48, 4.6, null]}, "third": {"300 K": [0.052, 0.51, 4.9, null], "600 K": [0.05, 0.5, 4.8, null], "900 K": [0.047, 0.47, 4.5, null]}}, "fermi_level_above_the_conduction_band_bottom_eV": {"300 K": [-0.06, 0.01, 0.15, null], "600 K": [-0.17, -0.04, 0.13, null], "900 K": [-0.3, -0.12, 0.1, null]}, "conductivity_mass_in_electron_masses": {"300 K": [0.52, 0.52, 0.55, null], "600 K": [0.54, 0.54, 0.56, null], "900 K": [0.56, 0.57, 0.59, null]}, "seebeck_mass_in_electron_masses": {"300 K": [0.51, 0.51, 0.52, null], "600 K": [0.52, 0.52, 0.52, null], "900 K": [0.51, 0.52, 0.51, null]}, "highest_power_factor_over_relaxation_time_1e10_W_per_m_K2_s": {"300 K": 3.0, "600 K": 8.0, "900 K": 14}, "doping_at_that_power_factor_per_cm3": {"300 K": 3e+19, "600 K": 8e+19, "900 K": 1e+20}, "seebeck_coefficient_at_that_power_factor_microvolt_per_K": {"300 K": -133, "600 K": -139, "900 K": -148}, "gap_of_these_bands_eV": 8.48}, "structure": {"cell": {"a": 5.257, "b": 9.672, "c": 7.383, "beta": 91.17}, "sites": [["Ba", "2a", 0.0147, 0, 0.387], ["Ba", "2a", 0.4856, 0.3459, 0.1401], ["Al", "2a", 0.017, 0.6308, 0.0758], ["Al", "2a", 0.4745, 0.2356, 0.6311], ["F", "2a", 0.0128, 0.7593, 0.9019], ["F", "2a", 0.0475, 0.5141, 0.2585], ["F", "2a", 0.2, 0.2453, 0.7953], ["F", "2a", 0.2306, 0.5331, 0.9424], ["F", "2a", 0.2496, 0.0497, 0.0307], ["F", "2a", 0.2475, 0.252, 0.448], ["F", "2a", 0.2735, 0.7369, 0.5279], ["F", "2a", 0.2949, 0.7296, 0.1749], ["F", "2a", 0.4407, 0.0555, 0.6376], ["F", "2a", 0.4882, 0.4171, 0.6588]], "relaxed_in": "r²SCAN", "starting_structure": "a measured one from the Crystallography Open Database"}, "ground_state": {"method": "r²SCAN", "program": "dft", "energy_above_hull_meV_per_atom": 9, "magnetic_order": "none"}, "notes_on_the_results": {"notes": ["The bands have a gap of 8.48 eV, against a gap of 8.47 eV without spin–orbit coupling.", "Within 0.3 eV of their bottom, the conduction bands have minima at Γ (one valley).", "The sums count the calculated bands' states within 1.2 eV of the band edges, with BoltzTraP2's limit on the Fermi function's argument (fd._FD_XMAX) set to 60. For the second set, our script finds the mean squared velocity at each energy in bins of 0.005 meV, on up to eight randomly shifted k-meshes.", "BoltzTraP2 interpolated the bands from 382 k-points that symmetry leaves distinct, and misses further points near the edges by about 1 meV. The crystal's lattice planes lie up to 9.7 Å apart, so each k-point near a band edge was put on a line of 12 across the zone, at right angles to those planes. As a check, the sums were repeated with lines of half as many, and with a Fourier series that is smoother from one line to the next, each time with other random shifts. That changes the given tables of Seebeck coefficients and conductivities by 5% or less, with a coefficient's size taken as at least 86 μV/K and at most 500.", "A null Seebeck coefficient at one doping is where the Fermi level would lie over 0.5 eV beyond the gap, which wasn't calculated.", "The remaining notes are on the crystal's structure and ground state.", "The crystal lies 9 meV per atom above another structure of this formula, a measured one (COD 1000129) in space group P2_12_12_1."]}, "run_times": {"this_property": ["r²SCAN+SOC single point with band energies, 3 runs (28 atoms, 24 k-points): from 53 s (bands at 38 k-points) to 77 s (bands at 70 k-points) on 16 vCPUs (AMD EPYC), summing to 3.1 min.", "r²SCAN+SOC single point with band energies, 2 runs (28 atoms, 24 k-points, bands at 132 k-points): 5.2 to 14 min each on 16 vCPUs (Intel Xeon).", "BoltzTraP2, band interpolation and Boltzmann transport, 3 runs (28 atoms, 62 bands): from 86 s to 1.9 min (both of those: 382 irreducible k-points) on 4 vCPUs, summing to 4.8 min.", "BoltzTraP2, band interpolation and search for valleys (28 atoms, 62 bands, 124 irreducible k-points): 4 s on 4 vCPUs (Intel Xeon).", "Together these used 6.3 vCPU-hours."]}}